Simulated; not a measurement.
{"formula": "Rb3LiTh2Te6", "space_group": "C2/m", "property": "relaxed structure and formation energy", "method": {"name": "r²SCAN+rVV10", "program": "our DFT code"}, "notes": ["A learned potential took the relaxation's first steps, and DFT finished it. No distortion of lower symmetry was looked for, except any that an order of spins or orbitals brings, so the crystal may be unstable against one.", "The values with spin–orbit coupling rest on a further run, with no atom moved. All the others leave it out. In our tests on ThN and ThTe, the coupling raised the formation energy by 0.01 eV per atom in our DFT code, but by 0.06 and 0.03 in VASP.", "The hull is built from a list of measured and predicted phases of these elements, in the same method. Most of those were relaxed by a learned potential and then loosely by DFT, which in a few left the potential's cell as it was.", "In our tests the cohesive energies of Th to Cm missed by up to 1 eV per atom.", "A label such as Rb1 counts that element's sites, in the structure's order.", "The formation energy is relative to bcc Rb, bcc Li, fcc Th and trigonal Te.", "Our list of phases has no other structure of this formula, so none was compared.", "Thorium has no stable isotope, so this crystal is radioactive.", "The gap in r²SCAN+rVV10 is typically 20 to 30% too narrow, by our tests.", "With spin–orbit coupling a gap in r²SCAN+rVV10 is usually too narrow, so it needn't be nearer the real one than the gap without."], "values": {"formation_energy_eV_per_atom": -1.419, "energy_above_hull_meV_per_atom": 11, "cohesive_energy_eV_per_atom": 4.07, "band_gap_eV": 2.13, "gap_is_direct": false, "least_direct_gap_eV": 2.2, "density_g_per_cm3": 5.38, "volume_Å3_per_atom": 38.37, "magnetic_order": "none", "formation_energy_with_spin_orbit_eV_per_atom": -1.415, "band_gap_with_spin_orbit_eV": 1.88, "least_direct_gap_with_spin_orbit_eV": 2.1, "dimensions_of_bonding": 3, "is_polar": false, "nearest_neighbours_Å": {"Th–Te": 3.14, "Li–Te": 3.18, "Rb–Te": 3.61}, "neighbours": {"Rb1": "6 Te (2 at 3.61 and 4 at 3.65 Å) [RbTe₆ octahedron, angles 78 to 102°]", "Rb2": "6 Te (2 at 3.62, 2 at 3.63 and 2 at 3.64 Å) [RbTe₆ octahedron, angles 77 to 104°]", "Li": "6 Te (2 at 3.18 and 4 at 3.21 Å) [LiTe₆ octahedron, angles 86 to 94°]", "Th": "6 Te at 3.14 Å [ThTe₆ octahedron, angles 86 to 93°]", "Te1": "2 Th at 3.14 Å, 1 Li at 3.18 Å and 3 Rb (1 at 3.61 and 2 at 3.62 Å)", "Te2": "2 Th at 3.14 Å, 1 Li at 3.21 Å and 3 Rb (1 at 3.63, 1 at 3.64 and 1 at 3.65 Å)"}, "lowest_mixture_of_other_formulas": [{"formula": "Rb2Th2Te5", "space_group": "Cmce", "share_of_atoms": 0.375, "formation_energy_eV_per_atom": -1.452, "structure_is_from": "Alexandria"}, {"formula": "Rb2Li2ThTe4", "space_group": "C2/m", "share_of_atoms": 0.375, "formation_energy_eV_per_atom": -1.386, "structure_is_from": "Alexandria"}, {"formula": "Rb2ThTe3", "space_group": "C2/m", "share_of_atoms": 0.25, "formation_energy_eV_per_atom": -1.46, "structure_is_by_analogy": true}], "energy_above_that_mixture_meV_per_atom": 11}, "structure": {"cell": {"a": 7.954, "b": 13.781, "c": 8.805, "beta": 107.43}, "sites": [["Rb", "2a", 0, 0, 0], ["Rb", "4g", 0, 0.3375, 0], ["Li", "2d", 0, 0.5, 0.5], ["Th", "4h", 0, 0.1671, 0.5], ["Te", "4i", 0.2292, 0, 0.7025], ["Te", "8j", 0.2383, 0.3301, 0.7053]], "relaxed_in": "r²SCAN+rVV10", "before_relaxation": {"source": "a calculated one from the Alexandria database", "space_group": "C2/m", "cell": {"a": 8.031, "b": 13.907, "c": 8.926, "beta": 107.4}, "sites": [["Rb", "2a", 0, 0, 0], ["Rb", "4g", 0, 0.3368, 0], ["Li", "2d", 0, 0.5, 0.5], ["Th", "4h", 0, 0.1671, 0.5], ["Te", "4i", 0.2262, 0, 0.6998], ["Te", "8j", 0.2377, 0.3295, 0.7013]]}}, "notes_on_the_results": {"notes": ["Through its 6 Te, Li shares edges with 6 Th. Through its 6 Te, Th shares edges with 3 Li and 3 Th. That count leaves out Rb.", "No moments survive from a start with parallel spins.", "The band gap is indirect, from Γ to the zone-boundary point k = (0, 1, 0). The least direct gap lies at the zone-boundary point k = (0, 1, 0). Here k is in the reciprocal axes of the conventional cell."], "on_the_method": {"known_error": "On compounds with a large volume per atom in our tests, it missed measured formation enthalpies by 0.06 eV per atom and volumes by 1.7% on average. Its competing phases and elements may have used any of our builds. Put on one zero, their energies agreed within 0.13 meV per atom in nine of ten, but about one magnetic run in fifty ended in another state."}}, "run_times": {"relaxation_and_ground_state": ["The learned potential PET-MAD, first guess at the structure, which DFT may not use (12 atoms): 11 s on 4 vCPUs (AMD EPYC).", "Our DFT code, r²SCAN+rVV10 single point, 2 runs (12 atoms): 11 s (18 k-points) and 33 s (3×3×3 k-mesh, spin-polarised) on 4 vCPUs (Intel Xeon).", "Our DFT code, r²SCAN+rVV10 relaxation, 2 runs (12 atoms): 14 s (100 k-points, 2 steps) and 20 s (3×3×3 k-mesh, 6 steps) on 16 vCPUs (Intel Xeon).", "Our DFT code, r²SCAN+rVV10 single point with band energies, 2 runs (12 atoms, 3×3×3 k-mesh): 23 s (bands at 40 k-points) and 26 s (bands at 66 k-points) on 16 vCPUs (Intel Xeon).", "Our DFT code, r²SCAN+rVV10+SOC single point with band energies, 2 runs (12 atoms, 18 k-points): 26 s (bands at 11 k-points) and 39 s (with a search for the band edges over many further k-points) on 16 vCPUs (Intel Xeon).", "Together these used 43 vCPU-minutes."]}}